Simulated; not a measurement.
{"formula": "Ga4SnSb2Se", "space_group": "I-42m", "property": "point defect", "of": {"defect": "Sb on Sn's site"}, "method": {"name": "HSE06 supercell at one k-point, with the atoms held where r²SCAN+rVV10 left them after a search in PBEsol, and corrected for its size", "program": "VASP 6.6.1, with our DFT code for the band gap and the permittivities, and pydefect 0.10.1 for the correction", "known_error": "This sort of defect wasn't checked systematically, but donors' levels deeper than 0.1 eV were 0.3 eV from measured ones on average, and anion vacancies' 0.5 eV."}, "notes": ["Charges from +1 to −1 were calculated, in a supercell of 48 atoms whose images lie 11.3 Å apart. There, at one mean-value k-point, away from Γ, VASP relaxed eleven defect structures with PBEsol, and then, with r²SCAN+rVV10, the best at each charge that the defect held. A relaxation stops, often at its first step in the second functional, once it is predicted to gain under 4 meV more in the first or 8 meV in the second, and that gain is counted. One that runs out of steps may have up to 50 meV left. The size correction (after Kumagai and Oba) uses a static permittivity of 16.0 to 17.5 by axis, from our DFT code's perturbation theory with r²SCAN. That functional gives this crystal a direct gap of only 0.35 eV, so the permittivity is a rough one, from a coarse k-mesh that avoids the points of high symmetry.", "A shallow level's depth isn't the hybrid's own, since the model takes its mass and permittivity from the study in r²SCAN.", "The remaining notes are on the crystal's structure and ground state.", "The ground state's two gaps alone don't show whether spin–orbit coupling has inverted the bands.", "With spin–orbit coupling a gap in r²SCAN+rVV10 is usually too narrow, unless the bands are inverted, so it needn't be nearer the real one than the gap without."], "caution": "Some of these results are doubtful; see the notes after them.", "structure": {"cell": {"a": 6.032, "c": 12.081}, "sites": [["Ga", "8i", 0.2473, 0.2473, 0.3778], ["Sn", "2a", 0, 0, 0], ["Sb", "4d", 0, 0.5, 0.25], ["Se", "2b", 0, 0, 0.5]], "relaxed_in": "r²SCAN+rVV10", "starting_structure": "a calculated one from the Alexandria database"}, "values": {"host_band_gap_eV": 0.67, "stable_charges": [1, 0], "transition_levels": [{"charges": "+1/0", "above_valence_band_eV": 0.67, "below_conduction_band_eV": 0.0, "kind": "shallow donor"}]}, "ground_state": {"method": "r²SCAN+rVV10", "program": "our DFT code", "energy_above_hull_meV_per_atom": 47, "magnetic_order": "none"}, "notes_on_the_results": {"notes": ["VASP then ran HSE06 on two of the defect's structures and on the perfect cell, with the atoms held. Those are the states that were stable in r²SCAN or might become so, and the hybrid hasn't tested any other charge. The valence-band top is the perfect cell's highest level, moved by r²SCAN's step from its k-point to the true top, and the gap of 0.7 eV is HSE06's by our DFT code. These values leave out spin–orbit coupling, which narrows the ground state's gap by 0.12 eV.", "As the Fermi level rises through the gap, the defect's charge goes from +1 to 0. (+1/0) is shallow: no deeper state of its electron was found, and a hydrogen-like model with a calculated band mass of 0.061 free-electron masses binds it by under 0.01 eV. No negative state was found to be stable in the gap.", "Counting from the valence-band top, the study from r²SCAN+rVV10's energies, in the same gap, has (+1/0) shallow, under 0.01 eV from the conduction-band bottom by a hydrogen-like model.", "At a charge of +1, it has 4 Ga at 2.67 Å, where Sn had 4 Ga at 2.61 Å.", "In HSE06 some of the charge is in a band at a charge of 0, so that state is left out.", "At a charge of −1 the extra electrons spread widely from each of the search's usual starting structures that settled in PBEsol, whose conduction band lies too low. So four distorted starting structures were relaxed again at a k-point where that band lies 0.59 eV higher. The lowest structure that kept those electrons localised was relaxed in r²SCAN+rVV10 at the usual k-point, and kept them there too.", "These further numbers aren't settled. A state at a charge of 0 isn't counted, since some of the charge is in a band. If it is counted, then by HSE06's own states, at +1 and 0, (+1/0) lies 0.38 eV inside the conduction band. The energy of so spread an electron depends on the cell. At its one k-point, the perfect crystal's lowest empty level lies 0.67 eV above the conduction-band bottom, and the electron gains up to 0.10 eV by exchange with itself.", "With so narrow a gap in r²SCAN the bands are far from parabolic, so the band mass is rough, and so is a shallow level's depth. Only the nearest neighbours are listed, so longer bonds may be left out.", "The remaining notes are on the crystal's structure and ground state.", "In r²SCAN+rVV10, a gap as narrow as this crystal's is often half the real one, or less."]}, "run_times": {"this_property": ["Our DFT code, r²SCAN single point, 2 runs (8 atoms): 7 s (75 k-points) and 12 s (200 k-points) on 4 vCPUs (AMD EPYC).", "Our DFT code, r²SCAN single point with band energies, 4 runs (8 atoms, 5×5×5 k-mesh): from 6 s (bands at 4 k-points) to 19 s (bands at 70 k-points) on 4 vCPUs, summing to 44 s.", "Our DFT code, HSE06 single point with band energies (8 atoms, 75 k-points, bands at 2 k-points): 41 s on 16 vCPUs (AMD EPYC).", "Our DFT code, r²SCAN DFPT permittivity and Born charges with their ground state (8 atoms, 75 k-points): 9.6 min on 4 vCPUs (AMD EPYC 9R45).", "Our DFT code, r²SCAN DFPT Γ-point phonons with their ground state (8 atoms, 75 k-points): 12 min on 16 vCPUs (AMD EPYC).", "pydefect, finite-size charge corrections, 12 runs: 2 s each on 4 vCPUs, summing to 24 s.", "Its runs, timed or not, include those on the perfect crystal, and the semilocal search for the defect's structures."]}}